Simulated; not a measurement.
{"formula": "ScPd2In2", "space_group": "P-3m1", "property": "plasma frequency and Fermi velocity", "method": {"name": "r²SCAN", "program": "The DFT code and BoltzTraP2 26.3.1", "known_error": "In our tests on 28 metals, its plasma frequencies missed the measured ones by 13% in the median and were mostly too high, most of all in the magnets Fe and FeSn, at 1.7 and 2.6 times the measured."}, "notes": ["BoltzTraP2 interpolated the bands from 606 irreducible k-points. The sums over the Fermi surface are at 300 K, without spin–orbit coupling. The plasma frequency is Drude's, unscreened. All electrons are taken to have one mean free path λ, which isn't calculated. Correlations that make electrons heavier are left out."], "values": {"plasma_frequency_eV": 4.74, "rms_fermi_velocity_1e5_m_per_s": 7.42, "resistivity_times_mean_free_path_1e-16_ohm_m2": 16.7, "lowest_plasma_frequency_eV": 4.11, "highest_plasma_frequency_eV": 5.8, "resistivity_times_mean_free_path_along_best_axis_1e-16_ohm_m2": 11.0, "resistivity_times_mean_free_path_along_worst_axis_1e-16_ohm_m2": 22.6}, "structure": {"cell": {"a": 4.581, "c": 5.477}, "sites": [["Sc", "1a", 0, 0, 0], ["Pd", "2d", "1/3", "2/3", 0.1479], ["In", "2d", "1/3", "2/3", 0.6446]], "relaxed_in": "r²SCAN", "starting_structure": "a calculated one from the Alexandria database"}, "ground_state": {"method": "r²SCAN", "program": "dft", "energy_above_hull_meV_per_atom": 6, "magnetic_order": "none"}, "notes_on_the_results": {"notes": ["The plasma frequency is 4.11 eV in the ab plane and 5.80 along c, with a root mean square of 4.74. On their own k-mesh, these sums have 0.31 states per eV and atom at the Fermi level.", "The resistivity times λ is 22.6 × 10⁻¹⁶ Ω m² in the ab plane and 11.0 along c, with a harmonic mean of 16.7."]}, "run_times": {"this_property": ["r²SCAN single point with band energies, 4 runs (5 atoms, 525 k-points): from 13 s (bands at 102 k-points) to 19 s (bands at 320 k-points) on 4 vCPUs (AMD EPYC), summing to 65 s.", "r²SCAN single point with band energies (5 atoms, 525 k-points, bands at 606 k-points): 7 s on 16 vCPUs (AMD EPYC).", "BoltzTraP2, band interpolation and Boltzmann transport, 3 runs (5 atoms, 4 bands): from 9 s (102 irreducible k-points) to 10 s (606 irreducible k-points) on 4 vCPUs (Intel Xeon), summing to 28 s.", "Together these used 8.1 vCPU-minutes."]}}